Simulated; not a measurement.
{"formula": "PdN2F2", "space_group": "C2/m", "property": "dielectric response", "method": {"name": "r²SCAN perturbation theory for the field, and r²SCAN+rVV10 finite displacements for the vibrations, at 0 K", "program": "dft", "known_error": "In our tests against measurements, in r²SCAN, electronic permittivities under 5, in transition metals' compounds, were typically 10% off (4 crystals), and static ones under 20 were 4% off (85, mostly measured at room temperature)."}, "notes": ["In our tests on crystals that have gaps under 1.5 eV and no Pb or Bi, the electronic permittivity was up to 40% off.", "The indices and the reflectance, at normal incidence, hold well below the gap and above the vibrations, and the polarisability is by Clausius and Mossotti's relation. A single permittivity is a mean over directions, and the single index and the reflectance follow from the mean electronic permittivity. The principal indices are listed lowest first, and the birefringence is their spread.", "Tensors have x along a and y in the plane of a and b, and a Born tensor is that of the atom at its site's listed position, with a row for each direction of the field.", "The listed frequencies are harmonic, at Γ and transverse, with each degenerate set given once. Stability away from Γ wasn't calculated."], "caution": "Some of these results are doubtful; see the notes after them.", "structure": {"cell": {"a": 7.468, "b": 3.037, "c": 6.966, "beta": 90.06}, "sites": [["Pd", "2a", 0, 0, 0], ["N", "4i", 0.0574, 0, 0.4513], ["F", "4i", 0.3711, 0, 0.1271]], "relaxed_in": "r²SCAN+rVV10", "starting_structure": "a calculated one from the Alexandria database"}, "values": {"static_permittivity": 3.31, "electronic_permittivity": 2.66, "ionic_permittivity": 0.65, "refractive_index": 1.63, "principal_refractive_indices": [1.482, 1.667, 1.733], "birefringence": 0.251, "reflectance_below_the_gap": 0.057, "electronic_polarisability_Å3_per_formula_unit": 6.72, "static_permittivity_tensor": [[2.97, 0, -0.11], [0, 4.57, 0], [-0.11, 0, 2.39]], "electronic_permittivity_tensor": [[2.75, 0, -0.13], [0, 3.0, 0], [-0.13, 0, 2.23]], "born_charges_e": [{"site": "Pd", "mean": 1.93, "tensor": [[1.16, 0, -0.43], [0, 3.71, 0], [-0.3, 0, 0.93]]}, {"site": "N", "mean": 0.0, "tensor": [[0, 0, -0.01], [0, 0.01, 0], [0, 0, -0.01]]}, {"site": "F", "mean": -0.96, "tensor": [[-0.58, 0, 0.23], [0, -1.86, 0], [0.15, 0, -0.45]]}], "infrared_active_frequencies_cm-1": [39, 48, 101, 224, 443, 514], "permittivity_that_each_adds": [0.0, 0.0, 0.01, 0.06, 0.52, 0.06], "other_optical_frequencies_cm-1": [97, 114, 138, 357, 447, 2403], "highest_polar_longitudinal_frequency_cm-1": 547}, "ground_state": {"method": "r²SCAN+rVV10", "program": "dft", "energy_above_hull_meV_per_atom": 128, "magnetic_order": "none"}, "notes_on_the_results": {"notes": ["The least direct gap is only 1.33 eV in r²SCAN+rVV10, whose gaps are usually too narrow, so the electronic permittivity and the figures that grow with it may be too large. In our tests r²SCAN's ε∞ was 7% above measurement in GaAs, but 29% in Cu₂O, whose band edge has d states.", "Of the 0.65 that the ions add to the mean permittivity, 0.52 comes from the vibration at 443 cm⁻¹ (kinetic energy 74% F and 26% Pd), 0.06 from that at 224 cm⁻¹ (76% F and 23% Pd) and 0.06 from that at 514 cm⁻¹ (74% F and 26% Pd). The polar vibrations' mean frequency, weighted by what each adds and taken over inverse squares, is 395 cm⁻¹. That leaves out those under 224 cm⁻¹, which together add only 0.01.", "The lowest optical vibration's kinetic energy is 84% N and 12% Pd, and the highest one's 100% N.", "The structure's symmetry forbids piezoelectricity.", "The remaining notes are on the crystal's structure and ground state.", "The crystal's relaxation began in space group P-1 with 5 atoms in the primitive cell, and ended within 0.03 Å of the higher symmetry of space group C2/m.", "In our tests on compounds of Rh, Ir, Pd, Pt or Au with oxygen or a halogen, so narrow a gap in r²SCAN+rVV10 was typically 45 to 65% narrower than HSE06's, which may itself be too wide."]}, "run_times": {"this_property": ["r²SCAN+rVV10 finite-difference Γ-point phonons with their ground state (5 atoms, 320 k-points): 2.9 min on 16 vCPUs (Intel Xeon).", "r²SCAN DFPT permittivity and Born charges with their ground state (5 atoms, 320 k-points, 640-point k-mesh for the field's response in a reduced basis, 1,120-point k-mesh for the sum of the electric susceptibility): 63 s on 16 vCPUs (Intel Xeon).", "Together these used 63 vCPU-minutes."]}}